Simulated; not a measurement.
{"formula": "BaMnN3", "space_group": "Cmcm", "property": "band gap", "method": {"name": "HSE06, without phonons or spin–orbit coupling", "program": "The DFT code, with its own PAW data", "known_error": "In our tests on 44 magnetic insulators of 3d metals, HSE06 missed the measured gap, mostly an edge of absorption, by 0.7 eV on average, and was usually too wide."}, "notes": ["HSE06 can hold up moments and open a false gap in a compound that is really a metal, as many with one d electron or a mixed valence are.", "The remaining notes are on the crystal's structure and ground state.", "r²SCAN can give a metal moments that are too large, or that the real one lacks, and can choose the wrong order."], "caution": "The crystal's structure or ground state is in some doubt; see the notes after the results.", "structure": {"cell": {"a": 4.161, "b": 12.606, "c": 5.727}, "sites": [["Ba", "4c", 0, 0.3703, 0.25], ["Mn", "4c", 0, 0.0842, 0.25], ["N", "4a", 0, 0, 0], ["N", "8g", 0.1517, 0.6735, 0.25]], "relaxed_in": "r²SCAN", "starting_structure": "a calculated one from the Alexandria database"}, "values": {"band_gap_eV": 0.17, "gap_type": null, "least_direct_gap_eV": null}, "ground_state": {"method": "r²SCAN", "program": "dft", "energy_above_hull_meV_per_atom": 9, "band_gap_eV": 0.0, "magnetic_order": "antiferromagnetic"}, "notes_on_the_results": {"notes": ["The band edges were sought over the whole zone, but the least direct gap wasn't.", "HSE06's state is the lowest that the DFT code found in a search among other orbitals, spin states and valences, in the ground state's cell and magnetic order.", "It lies 0.7 meV per atom below the state that HSE06 reaches without a search, which over the whole zone has no gap, or one under 0.05 eV.", "So the result hangs on a very small difference in energy.", "Its electrons have less symmetry than the structure, which wasn't relaxed in that state.", "A distortion would probably widen the gap.", "The search can miss a lower state, and doesn't try orders of the charges or orbitals that need a larger cell.", "The gap is from a k-mesh of 60 points, and is 4% wider on one of 156.", "The remaining notes are on the crystal's structure and ground state.", "In its magnetic order, a distortion strains the crystal by up to 0.5% and shifts atoms by up to 0.02 Å, which is averaged out in the structure that is given.", "The ground state's bands, in r²SCAN, touch or overlap only slightly, and that functional can close a real gap."]}, "run_times": {"this_property": ["HSE06 single point (20 atoms, 60 k-points, spin-polarised): 1.8 min on 16 vCPUs (Intel Xeon).", "HSE06 search for a lower state of the electrons (20 atoms, 60 k-points, spin-polarised): 42 min on 16 vCPUs (Intel Xeon).", "HSE06 single point with a search for the band edges (20 atoms, 60 k-points, spin-polarised): 2.1 min on 16 vCPUs (Intel Xeon).", "HSE06 single point with a search for the band edges, on a denser k-mesh (20 atoms, 156 k-points, spin-polarised): 5.8 min on 16 vCPUs (Intel Xeon).", "HSE06 single point, repeated for the band edges of the state without a search (20 atoms, 60 k-points, spin-polarised): 43 s on 16 vCPUs (Intel Xeon).", "HSE06 single point for the band edges of the state without a search (20 atoms, 60 k-points, spin-polarised): 50 s on 16 vCPUs (Intel Xeon).", "Together these used 14 vCPU-hours."]}}